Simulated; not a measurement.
{"formula": "NiInPuO6", "space_group": "P-31c", "property": "magnetic ground state among collinear orders", "method": {"name": "r²SCAN+U (U = 2.4 eV on Ni)", "program": "dft", "known_error": "On oxides and halides with a U in our tests, it told rightly whether a magnet has a net moment or is an antiferromagnet in 158 of 184, missed measured ordered moments by 0.3 μB on average, and gave an order to 10 of 11 that really have none."}, "notes": ["The moments are spins alone, and a site's is that within a sphere whose radius is about 0.4 of its atom's shortest bond.", "The values with spin–orbit coupling rest on a further run, with no atom moved and the spins started along c. All the others leave it out. A small change in an actinide's spin doesn't show that the coupling matters little.", "A partly filled 5f shell has several states in r²SCAN, and a calculation can end in one that is up to 0.1 eV per atom above the lowest, with another gap and another ranking of the magnetic orders.", "The moments on plutonium are the spins alone, without the orbital moment, which opposes the spin and is usually as large or larger. The real moments on plutonium, and their order, may be quite different, or they may vanish.", "r²SCAN puts the filled 5f levels of plutonium too high and the empty ones too low, so the real gap may be much wider than r²SCAN's, as it was by 1.5 to 2 eV in our tests of three dioxides.", "With spin–orbit coupling a gap in r²SCAN+U is usually too narrow, so it needn't be nearer the real one than the gap without."], "caution": "Some of these results are doubtful; see the notes after them.", "structure": {"cell": {"a": 5.18, "c": 9.41}, "sites": [["Ni", "2c", "1/3", "2/3", 0.25], ["In", "2b", 0, 0, 0], ["Pu", "2d", "2/3", "1/3", 0.25], ["O", "12i", 0.007, 0.3477, 0.6324]], "relaxed_in": "r²SCAN+U (U = 2.4 eV on Ni)", "starting_structure": "a calculated one from the Alexandria database"}, "values": {"magnetic_order": "antiferromagnetic", "kind_of_order_is_decided_in_this_method": true, "net_moment_μB_per_formula_unit": 0.0, "site_moments_μB": {"Ni": [1.66, -1.66], "Pu": [1.17, -1.17], "O": [0.1, -0.1]}, "with_spin_orbit": {"sizes_of_spin_moments_μB": {"Ni": 1.66, "Pu": 1.07}}, "without_it_on_the_same_k_points": {"sizes_of_spin_moments_μB": {"Ni": 1.66, "Pu": 1.17}}, "list_of_orders": [{"order": "the ground state's order (spins opposed in all of the Ni–Pu pairs at 2.99 Å and none at 4.70 Å)", "energy_meV_per_magnetic_atom": -4.7}, {"order": "spins opposed in all of the Ni–Pu pairs at 2.99 Å and half at 4.70 Å", "energy_meV_per_magnetic_atom": -3.4}, {"order": "Ni opposed to Pu (spins opposed in all of the Ni–Pu pairs at 2.99 Å and all at 4.70 Å)", "energy_meV_per_magnetic_atom": -2.0}, {"order": "spins opposed in 2/3 of the Ni–Pu pairs at 2.99 Å and all at 4.70 Å", "energy_meV_per_magnetic_atom": -1.4}, {"order": "parallel spins", "energy_meV_per_magnetic_atom": 0}]}, "ground_state": {"method": "r²SCAN+U", "program": "dft", "energy_above_hull_meV_per_atom": 47}, "notes_on_the_results": {"notes": ["By their coarse meshes of k-points, the list's energies can be several meV off.", "Spins are opposed in all of the Ni–Pu pairs at 2.99 Å. The spins form alternating (100) layers, 1.5 to 3.0 Å apart.", "This is the lowest state found from 15 collinear starts. The list's distances and energies, per Ni or Pu atom, are from rougher runs with fewer k-points, on the structure relaxed from parallel spins. With the two compared states relaxed and with the full k-points, this state lies 4.9 meV per Ni or Pu atom below parallel spins. The list leaves out further states, from −1.2 up."]}}